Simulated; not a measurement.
{"formula": "MgZrAgZn", "space_group": "F-43m", "property": "optical response and colour of a metal", "method": {"name": "r²SCAN", "program": "dft", "known_error": "In our tests on 21 metals, its reflectance near 633 nm missed the measured one by 4 percentage points in the median, but by 19 to 28 in copper, TiN and AuAl₂, and in an earlier test by 38 in VN."}, "notes": ["The spectrum is that of independent particles, without local fields or spin–orbit coupling. The free electrons' damping isn't calculated, but taken as 0.1 eV. The transitions between bands are smeared by 0.1 eV, and their lifetimes, which would smooth peaks and dips, are left out.", "A reflectance is a flat surface's at normal incidence, and the colour is that of its mirror reflection in daylight. They and ε are means over polarisations. The film is free-standing and has that mean ε, and the sunlight is AM1.5G. The sphere is far smaller than the wavelength, and a value for a range is a mean over photon energy. The dip is the lowest clear local minimum from 390 to 750 nm, and its place is only rough.", "r²SCAN puts the filled d bands of Ag too high, so any transitions from them begin too low, in a true metal by some tenths of an eV.", "The lowest plasmon is taken as the first energy at which ε₁ rises through zero with an ε₂ under 2, or under 5 if that zero is sharp. The strongest peak of energy loss can lie far higher. Over 8 eV ε₁ often grazes zero, so the plasmon can be many eV wide, and another zero could have counted. Its energy hasn't been tested against measurement."], "values": {"unscreened_plasma_energy_of_free_electrons_eV": 4.87, "lowest_plasmon_eV": 12.98, "interband_onset_eV": null, "reflectance_percent": {"450 nm": 53, "550 nm": 50, "633 nm": 52, "650 nm": 53}, "permittivity_at_633_nm": {"ε1": -2.0, "ε2": 16}, "dip_in_reflectance": {"wavelength_nm": 560, "reflectance_percent": 49}, "interband_ε2": {"0.5 eV": 5.4, "0.75 eV": 14, "1 eV": 25, "1.25 eV": 33, "1.5 eV": 24, "2 eV": 15, "3 eV": 6.2, "5 eV": 9.7}, "plasmonic_quality_−ε1/ε2_at_633_nm": 0.13, "colour_CIELAB": {"L*": 77, "a*": 0, "b*": -1, "C*": 1}, "sunlight_absorbed_by_an_opaque_piece_percent": 44, "daylight_through_a_10_nm_film_percent": 29, "absorption_of_a_small_sphere_in_water_um2_per_um3": {"400 to 700 nm": 23, "700 to 1350 nm": 5.6}, "mean_interband_ε2_from_800_to_2500_nm": 22}, "structure": {"cell": {"a": 6.633}, "sites": [["Mg", "4a", 0, 0, 0], ["Zr", "4b", 0.5, 0.5, 0.5], ["Ag", "4c", 0.25, 0.25, 0.25], ["Zn", "4d", 0.75, 0.75, 0.75]], "relaxed_in": "r²SCAN", "starting_structure": "a calculated one from the Alexandria database"}, "ground_state": {"method": "r²SCAN", "program": "dft", "energy_above_hull_meV_per_atom": 77, "magnetic_order": "none"}, "notes_on_the_results": {"notes": ["The mean ε₁ first rises through zero at 0.82 eV, but with an ε₂ of 21 that is too damped to count as a plasmon. The lowest zero that is sharp, or has little loss, is the plasmon at 12.98 eV.", "Up to 8 eV, the mean ε₂ of the transitions between bands has local peaks of 33 at 1.2 eV and 14 at 4.3 eV. It is already over 1 at 0.3 eV, the lowest energy that is looked at, so no onset is given. A clear window, in which it stays under 1 just above the plasmon, is looked for only where the plasmon lies under 5 eV.", "Between 0.5 and 5 eV, a small sphere of it in water absorbs with its most prominent peak at 3.02 eV, where its cross-section for each volume is 49 μm² per μm³ and ε is −1.8 + 6.1i. The sphere's plasmon needs ε₁ near −3.5 and a small ε₂."]}, "run_times": {"this_property": ["r²SCAN single point with independent-particle optics (4 atoms, 9×9×9 k-mesh, 55 bands, k·p interpolation between the k-points): 19 s on 4 vCPUs (AMD EPYC)."]}}